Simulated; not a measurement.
{"formula": "NaH3Se2O6", "space_group": "P2_1/c", "property": "relaxed structure and ground state", "method": {"name": "optB88-vdW", "program": "VASP 6.6.1", "in_general": "The crystal is relaxed with density functional theory in VASP, a plane-wave PAW code, using optB88-vdW, a nonlocal van der Waals functional, with spin. DFT starts from a learned potential's guess (PET-MAD or PET-OMat) where that lies near the starting structure, and from the starting structure too where the guess goes far. A few collinear magnetic orders are tried wherever a moment survives, and the relaxation keeps the starting symmetry unless such an order lowers it. All this is at 0 K, for perfectly ordered crystals, without zero-point energy, spin–orbit coupling or a Hubbard U. VASP gives the energies, forces and stresses, and our own optimiser moves the atoms and the cell, with the stress corrected for the finite cutoff.", "caveats": ["In the real crystal, each H lies in one of two places at random. Here a third of them lie midway between those places, and the rest in one of them."]}, "structure": {"cell": {"a": 5.764, "b": 4.803, "c": 11.617, "beta": 118.71}, "sites": [["Na", "2a", 0, 0, 0], ["H", "2b", 0.5, 0, 0], ["H", "4e", 0.2709, 0.0429, 0.6676], ["Se", "4e", 0.3242, 0.607, 0.8313], ["O", "4e", 0.1294, 0.7088, 0.1937], ["O", "4e", 0.3383, 0.6889, 0.4589], ["O", "4e", 0.3506, 0.2135, 0.6461]], "relaxed_in": "optB88-vdW", "starting_structure": "a calculated one from the Materials Cloud three-dimensional crystals database, as copied in the data set Massive Atomic Diversity", "before_relaxation": {"space_group": "P2_1/c", "cell": {"a": 5.742, "b": 4.739, "c": 11.572, "beta": 118.09}, "sites": [["Na", "2a", 0, 0, 0], ["H", "2b", 0.5, 0, 0], ["H", "4e", 0.2693, 0.029, 0.672], ["Se", "4e", 0.331, 0.6072, 0.8315], ["O", "4e", 0.1386, 0.7033, 0.1956], ["O", "4e", 0.3416, 0.6914, 0.4582], ["O", "4e", 0.3522, 0.2077, 0.6484]]}}, "values": {"volume_Å3_per_atom": 11.75, "density_g_per_cm3": 3.3, "formation_energy_eV_per_atom": -1.109, "band_gap_eV": 4.03, "least_direct_gap_eV": 4.2, "magnetic_order": "none"}, "notes_on_the_results": {"notes": ["Relaxed NaH₃Se₂O₆: space group P2_1/c, 24 atoms in the primitive cell, 11.75 Å³ per atom, 3.30 g/cm³", "Neighbours: Na has 6 O (2 at 2.36, 2 at 2.40 and 2 at 2.44 Å) [NaO₆ octahedron, angles 82 to 98°]. H1 has 2 O at 1.22 Å (180° apart). H2 has 1 O at 1.03 Å, and faces 1 O at 1.57 Å (O–H···O 176°). Se has 3 O (1 at 1.70, 1 at 1.75 and 1 at 1.84 Å) [SeO₃ trigonal pyramid]. O1 has 1 H at 1.57 Å on another atom, 1 Se at 1.70 Å and 1 Na at 2.44 Å. O2 has 1 H at 1.22 Å, 1 Se at 1.75 Å and 1 Na at 2.40 Å. O3 has 1 H at 1.03 Å, 1 Se at 1.84 Å and 1 Na at 2.36 Å.", "Formation energy: −1.109 eV per atom, from bcc Na (space group Im-3m), H₂ molecules, trigonal Se (space group P3_121) and O₂ molecules.", "Magnetism: no moments survive from a start with parallel spins.", "Band gap (optB88-vdW): 4.03 eV, indirect, from Γ to a point near k = (0.5, 0.11, 0). The least direct gap is 4.20 eV, at a point near k = (0.5, 0.17, 0). Here k is in the reciprocal axes of the conventional cell."]}, "run_times": {"this_calculation": ["The learned potential PET-MAD, first guess at the structure, which DFT may not use (24 atoms): 14 s on 4 vCPUs (AMD EPYC).", "VASP, optB88-vdW single point, 2 runs (24 atoms): 64 s (18 k-points, spin-polarised, light settings) and 71 s (72 k-points) on 32 vCPUs.", "The learned potential PET-OMat, finite-difference Hessian to precondition DFT's relaxation (24 atoms): 17 s on 4 vCPUs (AMD EPYC).", "VASP, optB88-vdW relaxation (24 atoms, 18 k-points, 5 steps): 2.6 min on 32 vCPUs (AMD EPYC).", "VASP, optB88-vdW single point with band energies (24 atoms, 36 k-points, bands at 136 k-points): 2.9 min on 32 vCPUs (AMD EPYC).", "Together these used 4.2 vCPU-hours."]}}